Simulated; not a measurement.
{"material": "amorphous SiO₂/largely crystalline HfO₂ with an oxide layer of 50% Li and 50% Sc", "family": "dipole layers between amorphous silica and largely crystalline hafnia", "design": {"dopant": "Sc", "codopant": "Li", "share": 50}, "added_cations_1e14_per_cm2": {"Li": 3.63, "Sc": 3.63}, "method": "Learned potentials made this structure. NEP89 quenched the two films, and PET-MAD relaxed them, and then, with every mass set to 25 u, melted the middle of the stack at 5000 K, held it at 3200 K for 4.5 ps, cooled it to 1400 K in 9 ps and then to 100 K, and relaxed it. r²SCAN at 500 eV (PAW, Γ point, dipole correction) then relaxed it for up to 12 steps, towards 0.12 eV/Å. Atoms tagged 0 stayed where the potentials put them, and those tagged 2 moved as one body. The undoped stacks' and crystalline oxides' values were calculated beforehand in the DFT code, with the same PAW files. A threshold shift is the vacuum step of a blank, which is the same stack with a layer of HfO₂, less this stack's.", "check_against_measurements": "This method missed its check: for six elements, differences between mean shifts were 0.32 V off, where 0.25 was allowed and predicting no change gives 0.44. That supports a large change's direction, and not its size. The other quantities are unchecked. No measured shift was compared for Li. Measured with Sc alone, in other stacks: −0.05 V for a whole film of its oxide, with fixed charge taken out (Adachi et al., ECS Transactions 11(4), 157, 2007).", "limits": "There is no silicon channel, gate metal or fixed charge, and the layer was put at the interface by hand. The potentials have no explicit long-range electrostatics. PET-MAD's energies favour large dipoles more than r²SCAN's do, so it probably exaggerates differences between layers. The slab's free faces can set its gap. The melt's height is fixed by an assumed volume for each oxide, which the added thickness mostly repeats.", "note": "This is one small glass. Its step scatters from glass to glass by 0.6 to 1.2 V, depending on the layer, so only the mean of many is a prediction. A state's shares are as the DFT code divides it among the atoms, and another division would give other shares.", "zero_of_the_shifts": "The blank only adds HfO₂ to HfO₂, which should shift nothing, yet its vacuum step lies 0.26 ± 0.05 V from that of the stack with no layer, for an unknown cause. So the zero of these shifts is unsure by about that much, and those from the blank were mostly more negative than the measured ones.", "threshold_shift_of_all_cells_V": {"mean": -0.654, "standard_error": 0.082, "cells": 128, "mean_from_the_stack_with_no_layer": -0.389}, "r2SCAN": {"vacuum_step_hafnia_less_silica_eV": 0.117, "slab_gap_eV": 4.395, "highest_filled_state_shares": {"O": 0.93, "Si": 0.0, "Hf": 0.05, "Sc": 0.01, "Li": 0.0}, "lowest_empty_state_shares": {"O": 0.71, "Si": 0.21, "Hf": 0.03, "Sc": 0.01, "Li": 0.04}, "threshold_shift_V": -1.893, "largest_force_left_eV_per_angstrom": 0.071, "dopants": {"Li": {"effective_coordination_number": 4.08, "oxygen_bond_angstrom": 2.03, "share_of_its_oxygens_on_Si": 0.68, "share_of_its_oxygens_on_Hf": 0.58}, "Sc": {"effective_coordination_number": 5.48, "oxygen_bond_angstrom": 2.104, "share_of_its_oxygens_on_Si": 0.36, "share_of_its_oxygens_on_Hf": 0.86}}, "Si_O_Si_bridges": 41, "oxygens_on_one_Si": 14, "O_O_bonds": 0}, "structure_from_the_learned_potentials": {"cell_angstrom": [10.5, 10.5, 28.0], "elements": "O O Si O Si Si Si O O O O Si O O O O O O O Si O Si O Si O Si Si O O Si O Si O O O O O Si O O Si O Si Si O O Si O O O O Si Si O O O Si O Si O O O O O O O O Si O Si Si O O O O O Hf O O Hf Hf Hf O O Hf O O O O O Hf O O Hf Hf Hf Hf O O O O O Hf O Hf O O O Hf O O O O O O O Hf Hf Hf Hf Hf O Hf Hf O O O O O O Hf O O Hf O O O Hf O O Hf O O O Sc O O O O Sc Li O Li Li Sc O O O Sc Li", "tags": "1010111001001001011010101001001001000011101110100000010011100111011000101121211111112112222112121211112112212112222211111121211111112111122111111111111111111111", "positions_angstrom": [[3.572, 1.338, 9.848], [4.858, 1.587, 7.482], [5.0, 6.872, 9.359], [4.294, 5.002, 6.56], [0.616, 3.443, 11.61], [3.276, 1.898, 11.354], [1.71, 8.319, 13.728], [9.667, 4.363, 5.964], [8.791, 8.791, 8.108], [1.646, 2.166, 11.409], [9.619, 6.216, 7.628], [8.195, 3.984, 6.585], [4.503, 5.715, 10.43], [8.882, 0.385, 5.013], [7.023, 5.058, 6.229], [10.146, 3.517, 10.299], [2.601, 3.229, 5.748], [3.944, 3.41, 11.322], [7.718, 2.527, 10.403], [2.325, 1.642, 5.849], [9.34, 6.558, 12.556], [7.65, 1.052, 5.859], [1.28, 9.838, 13.472], [9.894, 7.629, 8.364], [5.654, 8.79, 12.607], [5.708, 5.776, 6.817], [1.197, 8.036, 6.088], [3.767, 0.915, 12.477], [0.794, 8.129, 7.686], [0.125, 5.529, 6.534], [5.499, 8.207, 10.065], [8.999, 10.402, 8.113], [2.305, 1.253, 7.452], [7.037, 6.321, 14.542], [0.942, 1.291, 5.106], [7.701, 0.554, 7.411], [5.988, 5.991, 8.404], [3.509, 1.893, 8.359], [6.849, 10.406, 10.812], [7.727, 7.879, 11.139], [4.706, 4.769, 11.806], [0.524, 9.231, 5.236], [6.456, 8.86, 11.205], [6.01, 0.403, 15.928], [2.009, 9.616, 16.486], [8.339, 3.732, 8.182], [2.11, 5.677, 12.87], [3.242, 3.494, 8.368], [4.696, 9.592, 6.925], [5.389, 7.23, 6.155], [7.774, 2.646, 5.806], [4.857, 0.524, 6.224], [4.173, 8.086, 6.832], [8.247, 5.275, 10.422], [3.883, 7.493, 8.326], [3.593, 0.827, 5.24], [8.585, 3.793, 9.812], [1.721, 7.211, 12.532], [8.838, 6.702, 11.041], [1.544, 5.079, 7.194], [6.196, 0.616, 5.325], [8.811, 0.93, 12.225], [6.06, 4.498, 12.57], [9.945, 7.265, 9.95], [0.556, 6.672, 5.467], [9.147, 0.453, 9.62], [3.764, 5.61, 12.845], [10.387, 0.167, 5.593], [2.803, 8.039, 5.972], [2.924, 4.26, 6.963], [8.108, 0.966, 10.779], [10.269, 0.291, 7.203], [5.066, 2.859, 19.598], [8.561, 1.221, 20.138], [6.107, 4.601, 21.163], [8.903, 9.359, 14.298], [1.832, 6.347, 22.14], [8.128, 7.825, 16.341], [3.67, 4.136, 17.921], [9.038, 4.702, 18.106], [8.932, 7.2, 14.446], [3.629, 8.103, 16.583], [7.613, 0.578, 16.272], [8.479, 8.025, 20.205], [9.518, 1.098, 21.918], [2.91, 1.139, 18.46], [0.352, 1.334, 18.53], [6.106, 1.1, 21.171], [8.304, 2.848, 22.265], [3.162, 8.099, 22.102], [6.995, 6.353, 20.545], [0.54, 4.457, 18.749], [7.334, 2.732, 18.495], [1.833, 9.844, 22.144], [4.101, 8.101, 20.195], [6.996, 2.849, 20.546], [1.675, 2.856, 18.237], [8.302, 6.343, 22.26], [9.968, 6.428, 17.661], [7.528, 6.371, 18.522], [7.736, 9.887, 18.652], [0.404, 8.342, 18.992], [9.519, 4.599, 21.905], [1.751, 5.117, 14.32], [6.662, 4.311, 14.539], [3.158, 1.096, 22.091], [0.081, 2.84, 21.202], [9.935, 9.914, 17.266], [6.996, 9.85, 20.548], [8.523, 4.554, 20.107], [2.57, 6.222, 20.246], [8.301, 9.844, 22.271], [0.08, 6.346, 21.204], [0.08, 9.844, 21.213], [6.105, 8.1, 21.172], [0.793, 4.594, 22.978], [4.071, 4.603, 20.3], [4.007, 1.056, 20.213], [8.274, 0.815, 14.18], [6.489, 6.722, 16.705], [5.514, 3.237, 17.475], [5.042, 9.606, 15.698], [9.518, 8.099, 21.914], [9.013, 8.23, 18.2], [3.16, 4.6, 22.09], [4.625, 6.433, 15.709], [1.549, 3.355, 16.246], [2.53, 9.923, 20.3], [10.14, 1.266, 14.869], [5.02, 6.306, 19.764], [10.255, 3.442, 15.099], [5.024, 9.87, 19.758], [0.792, 1.099, 22.987], [8.807, 1.122, 18.037], [2.91, 8.27, 18.506], [8.092, 2.951, 14.482], [9.575, 5.342, 15.22], [1.831, 2.846, 22.138], [0.791, 8.093, 22.985], [6.144, 0.77, 14.293], [1.488, 9.992, 18.385], [9.418, 3.019, 16.998], [2.264, 6.438, 16.809], [2.584, 2.98, 20.245], [4.532, 10.018, 13.661], [5.314, 7.936, 17.68], [3.251, 8.343, 14.31], [10.494, 3.247, 13.046], [4.943, 3.71, 15.438], [3.183, 4.835, 15.923], [2.832, 4.589, 9.982], [5.256, 1.404, 16.919], [0.721, 6.211, 15.781], [0.49, 0.924, 12.81], [0.235, 9.886, 15.362], [0.528, 7.8, 14.794], [1.573, 4.8, 11.567], [6.919, 4.644, 16.719], [1.314, 6.555, 18.615], [4.858, 7.057, 13.865]]}, "structure_after_r2SCAN": {"cell_angstrom": [10.5, 10.5, 28.0], "elements": "O O Si O Si Si Si O O O O Si O O O O O O O Si O Si O Si O Si Si O O Si O Si O O O O O Si O O Si O Si Si O O Si O O O O Si Si O O O Si O Si O O O O O O O O Si O Si Si O O O O O Hf O O Hf Hf Hf O O Hf O O O O O Hf O O Hf Hf Hf Hf O O O O O Hf O Hf O O O Hf O O O O O O O Hf Hf Hf Hf Hf O Hf Hf O O O O O O Hf O O Hf O O O Hf O O Hf O O O Sc O O O O Sc Li O Li Li Sc O O O Sc Li", "tags": "1010111001001001011010101001001001000011101110100000010011100111011000101121211111112112222112121211112112212112222211111121211111112111122111111111111111111111", "positions_angstrom": [[3.596, 1.357, 9.849], [4.858, 1.587, 7.482], [5.032, 6.924, 9.341], [4.294, 5.002, 6.56], [0.618, 3.575, 11.49], [3.269, 2.022, 11.309], [1.71, 8.5, 13.553], [9.667, 4.363, 5.964], [8.791, 8.791, 8.108], [1.648, 2.305, 11.288], [9.619, 6.216, 7.628], [8.195, 3.984, 6.585], [4.464, 5.846, 10.428], [8.882, 0.385, 5.013], [7.023, 5.058, 6.229], [10.147, 3.598, 10.186], [2.601, 3.229, 5.748], [3.952, 3.521, 11.241], [7.701, 2.59, 10.375], [2.325, 1.642, 5.849], [9.397, 6.589, 12.522], [7.65, 1.052, 5.859], [1.267, 10.003, 13.259], [9.894, 7.629, 8.364], [5.631, 8.858, 12.499], [5.708, 5.776, 6.817], [1.197, 8.036, 6.088], [3.741, 1.104, 12.482], [0.794, 8.129, 7.686], [0.125, 5.529, 6.534], [5.612, 8.275, 9.941], [8.999, 10.402, 8.113], [2.305, 1.253, 7.452], [7.042, 6.577, 14.382], [0.942, 1.291, 5.106], [7.701, 0.554, 7.411], [5.988, 5.991, 8.404], [3.509, 1.893, 8.359], [6.889, 10.474, 10.78], [7.773, 7.946, 11.153], [4.672, 4.882, 11.782], [0.524, 9.231, 5.236], [6.497, 8.923, 11.146], [6.03, 0.613, 15.759], [2.037, 9.858, 16.3], [8.339, 3.732, 8.182], [2.042, 5.825, 12.75], [3.242, 3.494, 8.368], [4.696, 9.592, 6.925], [5.389, 7.23, 6.155], [7.774, 2.646, 5.806], [4.857, 0.524, 6.224], [4.173, 8.086, 6.832], [8.232, 5.341, 10.39], [3.883, 7.493, 8.326], [3.593, 0.827, 5.24], [8.571, 3.856, 9.798], [1.739, 7.368, 12.375], [8.858, 6.745, 11.032], [1.544, 5.079, 7.194], [6.196, 0.616, 5.325], [8.901, 1.058, 12.129], [6.065, 4.692, 12.48], [9.97, 7.289, 9.941], [0.556, 6.672, 5.467], [9.173, 0.503, 9.587], [3.694, 5.672, 12.823], [10.387, 0.167, 5.593], [2.803, 8.039, 5.972], [2.924, 4.26, 6.963], [8.136, 1.041, 10.731], [10.269, 0.291, 7.203], [5.083, 3.138, 19.41], [8.584, 1.501, 19.944], [6.128, 4.881, 20.965], [8.924, 9.564, 14.152], [1.853, 6.627, 21.942], [8.131, 8.085, 16.183], [3.684, 4.386, 17.716], [9.09, 4.999, 17.879], [8.934, 7.434, 14.35], [3.628, 8.321, 16.418], [7.626, 0.8, 16.115], [8.489, 8.303, 20.014], [9.538, 1.378, 21.72], [2.941, 1.41, 18.261], [0.38, 1.594, 18.371], [6.126, 1.38, 20.972], [8.324, 3.128, 22.067], [3.183, 8.379, 21.904], [7.016, 6.633, 20.347], [0.561, 4.742, 18.537], [7.324, 2.949, 18.292], [1.853, 10.124, 21.946], [4.13, 8.381, 20.006], [7.017, 3.13, 20.348], [1.702, 3.111, 18.078], [8.322, 6.623, 22.062], [10.015, 6.744, 17.485], [7.56, 6.645, 18.332], [7.757, 10.161, 18.465], [0.424, 8.637, 18.846], [9.54, 4.879, 21.707], [1.599, 5.288, 14.185], [6.725, 4.551, 14.441], [3.179, 1.376, 21.893], [0.102, 3.121, 21.004], [9.97, 10.177, 17.083], [7.017, 10.13, 20.35], [8.549, 4.823, 19.889], [2.6, 6.499, 20.059], [8.322, 10.124, 22.073], [0.101, 6.626, 21.006], [0.1, 10.124, 21.015], [6.126, 8.38, 20.974], [0.813, 4.874, 22.78], [4.098, 4.889, 20.118], [4.037, 1.33, 20.027], [8.312, 1.038, 14.077], [6.489, 6.986, 16.556], [5.519, 3.459, 17.292], [5.065, 9.808, 15.544], [9.538, 8.379, 21.716], [9.044, 8.519, 18.03], [3.181, 4.88, 21.892], [4.642, 6.658, 15.55], [1.587, 3.57, 16.081], [2.564, 10.201, 20.105], [10.177, 1.484, 14.744], [5.047, 6.58, 19.57], [10.305, 3.684, 14.955], [5.049, 10.149, 19.557], [0.813, 1.379, 22.789], [8.838, 1.403, 17.864], [2.91, 8.523, 18.323], [8.116, 3.159, 14.333], [9.519, 5.548, 15.212], [1.852, 3.126, 21.94], [0.812, 8.373, 22.787], [6.181, 0.928, 14.116], [1.52, 10.265, 18.209], [9.438, 3.258, 16.83], [2.282, 6.667, 16.628], [2.607, 3.259, 20.051], [4.551, 10.161, 13.547], [5.308, 8.184, 17.522], [3.246, 8.533, 14.146], [10.467, 3.409, 12.906], [4.982, 3.929, 15.256], [3.2, 5.054, 15.752], [2.85, 4.698, 9.934], [5.262, 1.63, 16.715], [0.708, 6.436, 15.668], [0.418, 1.04, 12.628], [0.285, 10.107, 15.202], [0.545, 7.997, 14.64], [1.559, 4.939, 11.43], [6.914, 4.895, 16.568], [1.339, 6.848, 18.448], [4.914, 7.236, 13.719]]}, "run_times": ["melt and quench of 2 cells with the learned potential PET-MAD, 64 runs (160 atoms): 2,253 to 5,041 s each on 4 vCPUs (AMD EPYC, Intel Xeon).", "r²SCAN relaxation, 128 runs (160 atoms): 98 to 742 s each on 16 vCPUs (AMD EPYC, Intel Xeon).", "HSE06 single point, 4 runs (160 atoms): 437 to 565 s each on 16 vCPUs (AMD EPYC)."]}